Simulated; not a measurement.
{"formula": "AgIn2Te4", "space_group": "I-4", "property": "relaxed structure and formation energy", "method": {"name": "r²SCAN+rVV10", "program": "dft"}, "notes": ["A learned potential took the relaxation's first steps, and DFT finished it. No distortion of lower symmetry was looked for, except any that an order of spins or orbitals brings, so the crystal may be unstable against one.", "The values with spin–orbit coupling rest on a further run, with no atom moved. All the others leave it out.", "The hull is built from a list of measured and predicted phases of these elements, in the same method. Most of those were relaxed by a learned potential and then loosely by DFT, which in a few left the potential's cell as it was.", "In our tests the cohesive energies of 22 transition metals missed by 0.4 eV per atom on average, and a compound carries its elements' errors in proportion.", "The states at the Fermi level are averaged over about 0.1 eV.", "A label such as In1 counts that element's sites, in the structure's order.", "The formation energy is relative to fcc Ag, fcc In and trigonal Te.", "Our list of phases has no other structure of this formula, so none was compared."], "values": {"formation_energy_eV_per_atom": -0.276, "energy_above_hull_meV_per_atom": 65, "cohesive_energy_eV_per_atom": 2.92, "band_gap_eV": 0.0, "states_at_fermi_level_per_eV_per_atom": 0.62, "unenhanced_sommerfeld_coefficient_mJ_per_K2_per_mol_of_atoms": 1.45, "density_g_per_cm3": 6.02, "volume_Å3_per_atom": 33.44, "magnetic_order": "none", "formation_energy_with_spin_orbit_eV_per_atom": -0.281, "band_gap_with_spin_orbit_eV": 0.0, "states_at_fermi_level_with_spin_orbit_per_eV_per_atom": 0.57, "dimensions_of_bonding": 3, "is_polar": false, "nearest_neighbours_Å": {"Ag–Te": 2.75, "In–Te": 2.8}, "neighbours": {"Ag": "4 Te at 2.75 Å [AgTe₄ tetrahedron, angles 103 to 113°]", "In1": "4 Te at 2.80 Å [InTe₄ tetrahedron, angles 105 to 112°]", "In2": "4 Te at 2.81 Å [InTe₄ tetrahedron, angles 104 to 120°]", "Te": "1 Ag at 2.75 Å and 2 In at 2.80 and 2.81 Å"}, "lowest_mixture_of_other_formulas": [{"formula": "AgInTe2", "space_group": "I-42d", "share_of_atoms": 0.5, "formation_energy_eV_per_atom": -0.325, "structure_is_from": "the Materials Project"}, {"formula": "In2Te5", "space_group": "I4/m", "share_of_atoms": 0.25, "formation_energy_eV_per_atom": -0.309, "structure_is_by_analogy": true}, {"formula": "AgIn5Te8", "space_group": "C2", "share_of_atoms": 0.25, "formation_energy_eV_per_atom": -0.401, "structure_is_from": "the Materials Project"}], "energy_above_that_mixture_meV_per_atom": 65}, "structure": {"cell": {"a": 6.138, "c": 12.428}, "sites": [["Ag", "2a", 0, 0, 0], ["In", "2b", 0, 0, 0.5], ["In", "2c", 0, 0.5, 0.25], ["Te", "8g", 0.215, 0.2773, 0.8626]], "relaxed_in": "r²SCAN+rVV10", "before_relaxation": {"source": "a calculated one from the Open Quantum Materials Database", "space_group": "I-4", "cell": {"a": 6.284, "c": 12.414}, "sites": [["Ag", "2a", 0, 0, 0], ["In", "2b", 0, 0, 0.5], ["In", "2c", 0, 0.5, 0.25], ["Te", "8g", 0.2158, 0.2762, 0.8626]]}}, "notes_on_the_results": {"notes": ["Through its 4 Te, Ag shares corners with 8 In. Through its 4 Te, each In shares corners with 4 Ag and 4 In (In–Te–In 102°).", "No lower state came from starting with parallel spins."], "on_the_method": {"known_error": "On compounds with a large volume per atom in our tests, it missed measured formation enthalpies by 0.06 eV per atom and volumes by 1.7% on average. Its competing phases and elements may have used any of our builds. Put on one zero, their energies agreed within 0.13 meV per atom in nine of ten, but about one magnetic run in fifty ended in another state."}}, "run_times": {"relaxation_and_ground_state": ["The learned potential PET-MAD, first guess at the structure, which DFT may not use (7 atoms): 14 s on 4 vCPUs (AMD EPYC).", "r²SCAN+rVV10 single point, 5 runs (7 atoms): from 11 s (128 k-points, light settings) to 25 s (432 k-points) on 4 vCPUs (AMD EPYC), summing to 85 s.", "r²SCAN+rVV10 relaxation (7 atoms, 144 k-points, 5 steps): 12 s on 16 vCPUs (AMD EPYC).", "r²SCAN+rVV10 single point with band energies (7 atoms, 200 k-points, bands at 143 k-points): 15 s on 16 vCPUs (AMD EPYC).", "r²SCAN+rVV10 single point with density of states (7 atoms, 75 k-points, 600-point k-mesh for the density of states): 10 s on 16 vCPUs (AMD EPYC).", "r²SCAN+rVV10+SOC single point with density of states (7 atoms, 75 k-points, 600-point k-mesh for the density of states): 24 s on 16 vCPUs (AMD EPYC).", "Together these used 23 vCPU-minutes."]}}